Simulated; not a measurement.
{"material": "amorphous SiO₂/largely crystalline HfO₂ with an oxide layer of 75% Be and 25% Ti", "family": "dipole layers between amorphous silica and largely crystalline hafnia", "design": {"dopant": "Ti", "codopant": "Be", "share": 75}, "added_cations_1e14_per_cm2": {"Be": 5.44, "Ti": 1.81}, "method": "Learned potentials made this structure. NEP89 quenched the two films, and PET-MAD relaxed them, and then, with every mass set to 25 u, melted the middle of the stack at 5000 K, held it at 3200 K for 4.5 ps, cooled it to 1400 K in 9 ps and then to 100 K, and relaxed it. r²SCAN at 500 eV (PAW, Γ point, dipole correction) then relaxed it for up to 12 steps, towards 0.12 eV/Å. Atoms tagged 0 stayed where the potentials put them, and those tagged 2 moved as one body. The undoped stacks' and crystalline oxides' values were calculated beforehand in the DFT code, with the same PAW files. A threshold shift is the vacuum step of a blank, which is the same stack with a layer of HfO₂, less this stack's.", "check_against_measurements": "This method missed its check: for six elements, differences between mean shifts were 0.32 V off, where 0.25 was allowed and predicting no change gives 0.44. That supports a large change's direction, and not its size. The other quantities are unchecked. No measured shift was compared for Be. Measured with Ti alone, in other stacks: about +0.25 V for 1 nm of its oxide (Maeng et al., Applied Physics Letters 96, 082905, 2010).", "limits": "There is no silicon channel, gate metal or fixed charge, and the layer was put at the interface by hand. The potentials have no explicit long-range electrostatics. PET-MAD's energies favour large dipoles more than r²SCAN's do, so it probably exaggerates differences between layers. The slab's free faces can set its gap. The melt's height is fixed by an assumed volume for each oxide, which the added thickness mostly repeats.", "note": "This is one small glass. Its step scatters from glass to glass by 0.6 to 1.2 V, depending on the layer, so only the mean of many is a prediction. A state's shares are as the DFT code divides it among the atoms, and another division would give other shares.", "zero_of_the_shifts": "The blank only adds HfO₂ to HfO₂, which should shift nothing, yet its vacuum step lies 0.26 ± 0.05 V from that of the stack with no layer, for an unknown cause. So the zero of these shifts is unsure by about that much, and those from the blank were mostly more negative than the measured ones.", "threshold_shift_of_all_cells_V": {"mean": 0.125, "standard_error": 0.074, "cells": 128, "mean_from_the_stack_with_no_layer": 0.389}, "r2SCAN": {"vacuum_step_hafnia_less_silica_eV": -1.089, "slab_gap_eV": 3.856, "highest_filled_state_shares": {"O": 0.95, "Si": 0.0, "Hf": 0.05, "Be": 0.0, "Ti": 0.0}, "lowest_empty_state_shares": {"O": 0.23, "Si": 0.02, "Hf": 0.0, "Be": 0.0, "Ti": 0.75}, "threshold_shift_V": -0.306, "largest_force_left_eV_per_angstrom": 0.103, "dopants": {"Be": {"effective_coordination_number": 2.96, "oxygen_bond_angstrom": 1.552, "share_of_its_oxygens_on_Si": 0.5, "share_of_its_oxygens_on_Hf": 0.75}, "Ti": {"effective_coordination_number": 3.93, "oxygen_bond_angstrom": 1.809, "share_of_its_oxygens_on_Si": 0.88, "share_of_its_oxygens_on_Hf": 0.12}}, "Si_O_Si_bridges": 38, "oxygens_on_one_Si": 20, "O_O_bonds": 0}, "structure_from_the_learned_potentials": {"cell_angstrom": [10.5, 10.5, 28.0], "elements": "O O Si O Si O O O O O Si Si O O O O O O O Si O O Si O O O O O Si O O O O Si O Si O Si O O Si O O O Si O O O Si O Si Si Si Si Si O O O O O O O O O Si Si Si Si O Si O Si O O O Hf O O O O O O O Hf Hf O O O O O Hf Hf O O O O O O Hf Hf O O Hf O Hf O O Hf Hf O Hf Hf O O Hf O Hf O O Hf O O O O O O Hf O Hf O O Hf O O O Hf O Hf Hf O O Hf Hf O O O O O Be Be Be O O Ti Be O Be O O Be O Ti", "tags": "111011001000011111000100110010101011101010011011010000000011000001111111212212121112222111212211112111111221122112221222212122221122111211222112111111111111111111", "positions_angstrom": [[3.914, 3.88, 10.975], [10.186, 4.667, 9.52], [1.668, 0.678, 9.439], [2.556, 7.418, 8.718], [0.003, 4.496, 13.204], [8.144, 1.993, 11.052], [2.048, 0.667, 7.891], [3.734, 3.728, 5.958], [1.514, 9.602, 9.858], [0.396, 8.59, 7.674], [4.088, 7.032, 8.368], [5.14, 9.681, 6.839], [4.251, 5.845, 7.281], [2.258, 0.112, 17.038], [4.008, 10.351, 14.801], [9.101, 3.69, 13.281], [0.277, 7.256, 9.96], [0.1, 5.501, 11.973], [7.866, 5.01, 7.569], [4.957, 4.532, 6.642], [5.914, 10.472, 8.041], [8.408, 10.339, 9.203], [1.022, 4.642, 8.532], [4.654, 8.32, 7.578], [5.532, 1.931, 10.755], [6.284, 9.21, 10.218], [7.579, 8.41, 7.87], [7.849, 2.363, 8.308], [7.61, 4.295, 13.539], [9.134, 9.117, 5.797], [1.282, 3.515, 13.342], [1.551, 3.405, 7.62], [6.988, 4.103, 9.982], [1.189, 8.236, 9.022], [5.605, 10.183, 12.896], [9.983, 5.967, 10.524], [3.936, 8.288, 13.273], [7.139, 3.821, 8.388], [2.903, 6.046, 11.987], [9.204, 5.132, 5.426], [3.392, 5.371, 10.599], [6.347, 9.361, 5.764], [3.873, 10.435, 6.166], [2.196, 5.017, 9.556], [3.975, 2.267, 11.045], [7.524, 7.031, 5.682], [6.532, 7.825, 12.29], [0.275, 1.468, 9.67], [2.306, 0.413, 6.308], [2.89, 1.456, 10.183], [7.704, 5.474, 6.02], [7.001, 9.549, 8.864], [0.225, 5.644, 5.813], [2.143, 3.384, 6.078], [7.676, 8.526, 6.244], [5.615, 3.677, 7.859], [6.231, 4.824, 5.614], [2.024, 1.841, 5.574], [4.495, 6.315, 9.801], [6.598, 3.608, 12.504], [0.423, 7.21, 5.357], [0.58, 5.734, 7.407], [1.295, 9.807, 5.642], [1.266, 4.502, 5.249], [0.193, 8.676, 6.082], [7.902, 7.073, 12.234], [9.983, 8.368, 13.979], [6.805, 2.906, 11.059], [9.888, 9.928, 14.35], [9.653, 0.685, 15.309], [3.684, 1.854, 12.613], [4.98, 9.215, 14.098], [9.215, 6.839, 20.916], [2.306, 2.524, 17.165], [7.465, 9.591, 22.69], [5.718, 8.302, 22.31], [3.97, 0.152, 19.159], [2.22, 4.319, 20.727], [4.019, 5.58, 18.867], [3.969, 1.909, 22.749], [1.919, 7.545, 17.908], [0.643, 2.754, 19.129], [8.692, 5.736, 16.752], [9.221, 3.06, 22.315], [0.467, 0.475, 21.216], [5.723, 4.31, 20.73], [0.471, 1.909, 22.744], [5.135, 3.503, 16.664], [0.501, 10.44, 19.036], [5.442, 1.817, 14.716], [9.216, 8.303, 22.309], [9.102, 9.525, 18.586], [3.962, 9.593, 22.684], [7.466, 7.151, 22.737], [7.458, 3.136, 17.889], [5.626, 0.771, 17.095], [4.09, 3.03, 19.058], [7.276, 8.585, 17.701], [7.467, 5.72, 21.21], [6.825, 2.174, 16.108], [7.466, 0.2, 19.142], [8.44, 6.359, 10.852], [5.724, 9.842, 18.53], [4.293, 8.441, 17.85], [2.473, 9.41, 18.568], [3.964, 7.153, 22.736], [3.967, 4.348, 22.682], [2.335, 3.896, 18.725], [0.627, 1.475, 17.623], [0.463, 9.594, 22.681], [3.965, 5.722, 21.21], [1.295, 3.675, 15.646], [9.512, 0.225, 16.922], [7.471, 1.907, 22.751], [3.968, 0.475, 21.222], [0.469, 4.35, 22.678], [7.256, 7.321, 16.233], [5.721, 9.561, 20.732], [2.218, 6.841, 20.912], [5.721, 3.057, 22.317], [2.22, 1.589, 20.928], [9.892, 7.852, 18.224], [5.717, 6.835, 20.92], [7.389, 5.396, 19.113], [2.214, 9.565, 20.726], [9.219, 4.314, 20.727], [2.22, 3.061, 22.312], [5.72, 1.586, 20.935], [3.836, 1.401, 16.14], [10.206, 3.427, 16.915], [9.218, 1.589, 20.931], [7.469, 0.472, 21.223], [0.398, 5.52, 19.012], [0.12, 5.243, 14.702], [9.137, 8.059, 12.648], [2.216, 8.305, 22.306], [2.192, 4.998, 16.947], [5.672, 4.161, 18.618], [0.466, 5.724, 21.205], [7.472, 4.347, 22.685], [9.211, 9.564, 20.73], [9.091, 4.452, 18.39], [3.559, 6.606, 17.106], [0.468, 7.154, 22.732], [2.982, 2.757, 14.881], [8.28, 1.436, 15.015], [1.011, 7.893, 13.81], [7.766, 5.904, 13.411], [0.553, 6.917, 18.343], [6.127, 9.164, 11.696], [2.645, 2.696, 13.422], [0.478, 1.616, 15.396], [7.001, 4.09, 15.036], [8.936, 1.476, 9.507], [9.613, 6.084, 15.58], [9.186, 7.55, 15.197], [4.838, 1.008, 13.525], [6.029, 8.447, 15.082], [3.233, 6.485, 15.1], [5.782, 4.638, 15.856], [5.709, 6.008, 16.58], [2.665, 7.092, 13.512]]}, "structure_after_r2SCAN": {"cell_angstrom": [10.5, 10.5, 28.0], "elements": "O O Si O Si O O O O O Si Si O O O O O O O Si O O Si O O O O O Si O O O O Si O Si O Si O O Si O O O Si O O O Si O Si Si Si Si Si O O O O O O O O O Si Si Si Si O Si O Si O O O Hf O O O O O O O Hf Hf O O O O O Hf Hf O O O O O O Hf Hf O O Hf O Hf O O Hf Hf O Hf Hf O O Hf O Hf O O Hf O O O O O O Hf O Hf O O Hf O O O Hf O Hf Hf O O Hf Hf O O O O O Be Be Be O O Ti Be O Be O O Be O Ti", "tags": "111011001000011111000100110010101011101010011011010000000011000001111111212212121112222111212211112111111221122112221222212122221122111211222112111111111111111111", "positions_angstrom": [[3.98, 3.781, 10.88], [10.218, 4.617, 9.532], [1.704, 0.662, 9.448], [2.556, 7.418, 8.718], [0.243, 4.372, 13.198], [8.258, 2.029, 11.027], [2.048, 0.667, 7.891], [3.734, 3.728, 5.958], [1.512, 9.593, 9.865], [0.396, 8.59, 7.674], [4.088, 7.032, 8.368], [5.14, 9.681, 6.839], [4.251, 5.845, 7.281], [2.6, -0.095, 17.071], [4.252, 10.18, 14.841], [9.291, 3.648, 13.233], [0.307, 7.222, 9.967], [0.328, 5.394, 11.971], [7.866, 5.01, 7.569], [4.957, 4.532, 6.642], [5.914, 10.472, 8.041], [8.406, 10.345, 9.212], [1.022, 4.642, 8.532], [4.654, 8.32, 7.578], [5.666, 1.894, 10.722], [6.28, 9.167, 10.203], [7.579, 8.41, 7.87], [7.849, 2.363, 8.308], [7.806, 4.222, 13.547], [9.134, 9.117, 5.797], [1.488, 3.344, 13.319], [1.551, 3.405, 7.62], [7.004, 4.122, 9.975], [1.189, 8.236, 9.022], [5.811, 10.095, 12.886], [10.111, 5.894, 10.577], [4.222, 8.142, 13.283], [7.139, 3.821, 8.388], [3.076, 5.912, 12.007], [9.204, 5.132, 5.426], [3.463, 5.29, 10.566], [6.347, 9.361, 5.764], [3.873, 10.435, 6.166], [2.211, 5.006, 9.56], [4.096, 2.177, 11.009], [7.524, 7.031, 5.682], [6.763, 7.796, 12.281], [0.33, 1.482, 9.675], [2.306, 0.413, 6.308], [2.974, 1.364, 10.19], [7.704, 5.474, 6.02], [7.001, 9.549, 8.864], [0.225, 5.644, 5.813], [2.143, 3.384, 6.078], [7.676, 8.526, 6.244], [5.615, 3.677, 7.859], [6.231, 4.824, 5.614], [2.024, 1.841, 5.574], [4.517, 6.288, 9.778], [6.749, 3.611, 12.501], [0.423, 7.21, 5.357], [0.58, 5.734, 7.407], [1.295, 9.807, 5.642], [1.266, 4.502, 5.249], [0.193, 8.676, 6.082], [8.089, 6.984, 12.314], [10.268, 8.209, 13.991], [6.902, 2.913, 11.045], [10.202, 9.776, 14.313], [9.97, 0.497, 15.318], [3.892, 1.739, 12.583], [5.247, 9.099, 14.104], [9.557, 6.54, 20.924], [2.608, 2.324, 17.142], [7.807, 9.292, 22.697], [6.06, 8.004, 22.318], [4.322, -0.121, 19.172], [2.562, 4.02, 20.734], [4.37, 5.298, 18.855], [4.311, 1.61, 22.756], [2.275, 7.29, 17.968], [1.022, 2.473, 19.141], [8.976, 5.538, 16.742], [9.563, 2.761, 22.322], [0.809, 0.176, 21.223], [6.065, 4.012, 20.737], [0.813, 1.61, 22.751], [5.422, 3.291, 16.666], [0.834, 10.176, 19.036], [5.717, 1.649, 14.685], [9.558, 8.004, 22.316], [9.449, 9.259, 18.581], [4.304, 9.294, 22.692], [7.808, 6.852, 22.744], [7.771, 2.902, 17.857], [5.944, 0.566, 17.078], [4.413, 2.736, 19.054], [7.616, 8.347, 17.655], [7.809, 5.421, 21.218], [7.123, 1.969, 16.076], [7.807, -0.074, 19.144], [8.57, 6.191, 10.97], [6.067, 9.607, 18.495], [4.627, 8.204, 17.821], [2.817, 9.171, 18.574], [4.306, 6.854, 22.744], [4.309, 4.049, 22.69], [2.669, 3.647, 18.722], [0.971, 1.228, 17.629], [0.805, 9.295, 22.688], [4.307, 5.423, 21.218], [1.569, 3.496, 15.653], [9.842, -0.022, 16.908], [7.813, 1.608, 22.759], [4.31, 0.176, 21.23], [0.811, 4.051, 22.685], [7.533, 7.13, 16.153], [6.063, 9.262, 20.739], [2.56, 6.542, 20.92], [6.063, 2.758, 22.324], [2.562, 1.29, 20.936], [10.247, 7.587, 18.254], [6.059, 6.536, 20.927], [7.694, 5.135, 19.12], [2.556, 9.266, 20.734], [9.561, 4.015, 20.734], [2.562, 2.762, 22.32], [6.062, 1.287, 20.942], [4.136, 1.238, 16.14], [10.514, 3.216, 16.938], [9.56, 1.29, 20.938], [7.811, 0.173, 21.231], [0.735, 5.255, 19.015], [0.38, 5.074, 14.711], [9.379, 7.905, 12.688], [2.558, 8.006, 22.313], [2.504, 4.788, 16.95], [5.991, 3.862, 18.644], [0.808, 5.425, 21.212], [7.814, 4.048, 22.692], [9.553, 9.265, 20.737], [9.389, 4.248, 18.364], [3.891, 6.368, 17.112], [0.81, 6.855, 22.74], [3.236, 2.579, 14.861], [8.602, 1.256, 15.011], [1.287, 7.722, 13.816], [7.891, 5.852, 13.534], [0.912, 6.657, 18.366], [6.273, 9.094, 11.684], [2.85, 2.537, 13.42], [0.795, 1.418, 15.41], [7.268, 3.895, 15.039], [8.984, 1.48, 9.473], [9.91, 5.927, 15.604], [9.503, 7.396, 15.221], [5.079, 0.919, 13.471], [6.337, 8.342, 15.056], [3.508, 6.308, 15.102], [6.058, 4.432, 15.865], [5.991, 5.828, 16.512], [2.946, 6.948, 13.536]]}, "run_times": ["melt and quench of 2 cells with the learned potential PET-MAD, 64 runs (162 atoms): 3,351 to 7,059 s each on 4 vCPUs (AMD EPYC).", "r²SCAN relaxation, 128 runs (162 atoms): 124 to 1,234 s each on 16 vCPUs (AMD EPYC, Intel Xeon).", "HSE06 single point, 4 runs (162 atoms): 381 to 1,154 s each on 16 vCPUs (AMD EPYC, Intel Xeon)."]}